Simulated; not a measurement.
{"formula": "Ca2ZnIn8", "space_group": "P4/mmm", "property": "orbital make-up of the electronic states", "method": {"name": "r²SCAN, with Löwdin's projections of the states", "program": "our DFT code", "known_error": "In our tests on 61 crystals, our DFT code and VASP agreed within 0.05 eV on a centre and 1 point on a share nine times in ten, but another choice of orbitals often changes a share by 10 to 60% of itself, and typically moves a centre by 0.1 eV, or by 0.3 for an early metal's d and 0.7 for a metal's p."}, "notes": ["Our DFT code projects the states on free atoms' orbitals, made orthogonal by Löwdin's method, and our own script averages over energy, so counts and shares are approximate.", "A shell's centre is the mean energy of the middle 80% of its filled states, over all its element's atoms, and its marks are the means around their 10% and 90% points. Its count includes its share of the bonds, so a formally empty shell has one too.", "In our tests against measurement (in arXiv:1505.05245 and arXiv:2007.11150), r²SCAN put the d states of Zn and Cd 1.6 to 3.2 eV too high.", "Energies are from the Fermi level, and states are counted down to −17 eV. A shell may have gaps between its marks, so its centre is a mean and needn't be a level. Weight in a distant band can pull a mark far out, and the centre too.", "Densities of states are of both spins, and are converged to about 5%, except beside narrow peaks and in dips. Those at the Fermi level are averaged over about 0.1 eV, so beside a steep edge they take in its tail.", "The rest of the states lies in shells that aren't named, such as most elements' outer s, or in no orbital, as between the atoms. Most metals' empty p shells aren't projected on, so their neighbours' counts and shares take in part of that weight.", "The empty d shell of Ca is projected on for the shares, and not for the counts.", "The d shell of Ca is wide enough to take in part of the neighbours' states, so its weight at the Fermi level can be too high.", "These states are calculated without spin–orbit coupling, which would split In 5p."], "structure": {"cell": {"a": 4.81, "c": 11.983}, "sites": [["Ca", "2g", 0, 0, 0.3121], ["Zn", "1a", 0, 0, 0], ["In", "2e", 0, 0.5, 0.5], ["In", "2h", 0.5, 0.5, 0.3046], ["In", "4i", 0, 0.5, 0.1279]], "relaxed_in": "r²SCAN", "starting_structure": "a calculated one from the Alexandria database"}, "values": {"filled_shells": {"Zn 3d": {"electrons_per_atom": 9.9, "centre_eV": -7.9, "lower_mark_eV": -8.0, "upper_mark_eV": -7.8}, "In 5s": {"electrons_per_atom": 1.3, "centre_eV": -5.18, "lower_mark_eV": -8.3, "upper_mark_eV": -1.5}, "In 5p": {"electrons_per_atom": 2.2, "centre_eV": -2.97, "lower_mark_eV": -7.1, "upper_mark_eV": -0.6}}, "states_at_the_fermi_level_per_eV_per_atom": 0.42, "mean_states_per_eV_per_atom_in_ranges_from_the_fermi_level": {"−1.5 to 0 eV": 0.43, "−0.3 to 0 eV": 0.41, "0 to 0.3 eV": 0.42, "0 to 1.5 eV": 0.42}, "shares_at_the_fermi_level_percent": {"In 5p": 58, "In 5s": 20, "Ca 3d": 16, "the rest": 5}, "states_at_the_fermi_level_per_eV_per_atom_of_its_element": {"Ca 3d": 0.38, "Zn 3d": 0.015, "In 5s": 0.11, "In 5p": 0.34}}, "ground_state": {"method": "r²SCAN", "program": "our DFT code", "energy_above_hull_meV_per_atom": 42, "magnetic_order": "none"}, "notes_on_the_results": {"notes": ["Within 1.5 eV of the Fermi level the density of states, per eV and atom and averaged over about 0.1 eV, is highest (0.52) at −1.40 eV."]}, "run_times": {"this_property": ["Our DFT code, r²SCAN single point with density of states, 2 runs (11 atoms, 192 k-points, 1,176-point k-mesh for the density of states): 23 to 27 s each on 16 vCPUs (AMD EPYC).", "Of these, the runs added for the analysis of the shells (methods run: r²SCAN) used 6.1 vCPU-minutes.", "Of these, the runs added for the analysis of the Fermi level (methods run: r²SCAN) used 7.2 vCPU-minutes.", "A calculation may also rest on runs that weren't added for it."]}}